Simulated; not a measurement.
{"material": "amorphous SiO₂/largely crystalline HfO₂ with an oxide layer of 75% Gd and 25% Ca", "family": "dipole layers between amorphous silica and largely crystalline hafnia", "design": {"dopant": "Gd", "codopant": "Ca", "share": 25}, "added_cations_1e14_per_cm2": {"Ca": 1.81, "Gd": 5.44}, "method": "Learned potentials made this structure. NEP89 quenched the two films, and PET-MAD relaxed them, and then, with every mass set to 25 u, melted the middle of the stack at 5000 K, held it at 3200 K for 4.5 ps, cooled it to 1400 K in 9 ps and then to 100 K, and relaxed it. r²SCAN in VASP at 420 eV (PAW, Γ point, dipole correction) then relaxed it for up to 12 steps, towards 0.12 eV/Å. Atoms tagged 0 stayed where the potentials put them, and those tagged 2 moved as one body. A threshold shift is the vacuum step of a blank, which is the same stack with a layer of HfO₂, less this stack's. The learned potential is poor for open 4f shells, so it melted Y in place of Gd, and only the DFT relaxation tells the two apart. There Gd is trivalent, with its 4f electrons held in the core, so their levels are left out of the gap. Our DFT code has no PAW file of Eu, Gd or Yb with 4f in the core, so VASP calculated these cells. The undoped ones are our DFT code's.", "check_against_measurements": "This method missed its check: for six elements, differences between mean shifts were 0.32 V off, where 0.25 was allowed and predicting no change gives 0.44. That supports a large change's direction, and not its size. The other quantities are unchecked. No measured shift was compared for Ca. Measured with Gd alone, in other stacks: about −0.35 V from a cap of unknown dose, though +0.11 V without the gate's silicon overlayer (Caraveo-Frescas et al., Applied Physics Letters, 2012).", "limits": "There is no silicon channel, gate metal or fixed charge, and the layer was put at the interface by hand. The potentials have no explicit long-range electrostatics. PET-MAD's energies favour large dipoles more than r²SCAN's do, so it probably exaggerates differences between layers. The slab's free faces can set its gap. The melt's height is fixed by an assumed volume for each oxide, which the added thickness mostly repeats.", "note": "This is one small glass. Its step scatters from glass to glass by 0.6 to 1.2 V, depending on the layer, so only the mean of many is a prediction. A state's shares are of its weight inside VASP's PAW spheres, and another division would give other shares.", "zero_of_the_shifts": "The blank only adds HfO₂ to HfO₂, which should shift nothing, yet its vacuum step lies 0.26 ± 0.05 V from that of the stack with no layer, for an unknown cause. So the zero of these shifts is unsure by about that much, and those from the blank were mostly more negative than the measured ones.", "threshold_shift_of_all_cells_V": {"mean": -0.67, "standard_error": 0.079, "cells": 127, "mean_from_the_stack_with_no_layer": -0.409}, "r2SCAN": {"vacuum_step_hafnia_less_silica_eV": -0.614, "slab_gap_eV": 4.509, "highest_filled_state_shares": {"Si": 0.0, "O": 0.94, "Hf": 0.06, "Gd": 0.0, "Ca": 0.0}, "lowest_empty_state_shares": {"Si": 0.02, "O": 0.19, "Hf": 0.6, "Gd": 0.18, "Ca": 0.01}, "threshold_shift_V": -1.361, "largest_force_left_eV_per_angstrom": 0.055, "dopants": {"Ca": {"effective_coordination_number": 5.36, "oxygen_bond_angstrom": 2.419, "share_of_its_oxygens_on_Si": 0.36, "share_of_its_oxygens_on_Hf": 0.55}, "Gd": {"effective_coordination_number": 5.35, "oxygen_bond_angstrom": 2.288, "share_of_its_oxygens_on_Si": 0.54, "share_of_its_oxygens_on_Hf": 0.5}}, "Si_O_Si_bridges": 42, "oxygens_on_one_Si": 12, "O_O_bonds": 0}, "structure_from_the_learned_potentials": {"cell_angstrom": [10.5, 10.5, 29.0], "elements": "Si Si O O O Si O Si Si O O Si O O Si O O O O O O Si O O Si Si Si Si O O O Si O O O O Si O Si O O O O O Si O O O Si O O Si O Si O O Si O O O Si O Si O O O O O Si O Si O O O O Hf O Hf O Hf O O Hf O Hf Hf O O Hf O O O Hf O Hf O Hf O O O Hf O Hf O Hf Hf O Hf O O O O O O O O O O O O Hf O O O O Hf Hf O O Hf O O O Hf Hf Hf O Hf O O Hf O O O Gd O Gd O Gd O O Gd O O O O O Gd Ca Gd O Ca O", "tags": "0110110001000111101101101011110110011101111111001001001110100000110001002121111122221222211212122111112211122121112121212212121212222122211122111111111111111111111", "positions_angstrom": [[5.265, 9.789, 6.191], [7.607, 5.711, 9.24], [0.986, 7.412, 13.719], [4.364, 3.748, 6.596], [8.549, 4.961, 10.308], [2.355, 6.543, 13.464], [2.082, 4.79, 7.247], [4.171, 7.804, 8.205], [0.012, 1.104, 6.918], [4.151, 9.668, 11.657], [4.382, 6.175, 7.924], [0.307, 8.926, 5.927], [2.952, 1.602, 7.401], [0.187, 1.629, 13.307], [8.971, 8.996, 11.143], [6.038, 1.068, 11.887], [7.348, 5.639, 12.815], [5.263, 8.869, 7.569], [10.246, 3.214, 11.18], [10.008, 9.721, 12.146], [6.665, 4.502, 8.717], [4.218, 8.062, 11.43], [1.809, 2.934, 9.132], [0.81, 10.486, 6.03], [0.492, 0.008, 13.182], [8.231, 9.89, 6.164], [7.752, 9.892, 16.447], [6.979, 6.86, 11.852], [1.799, 5.009, 13.597], [1.9, 10.426, 12.44], [0.596, 0.721, 8.416], [7.488, 1.115, 11.13], [3.407, 6.55, 14.718], [3.448, 6.298, 5.555], [4.139, 8.991, 5.265], [7.862, 10.111, 10.737], [3.097, 0.371, 11.494], [7.473, 2.143, 9.889], [2.056, 1.378, 8.734], [3.08, 7.151, 12.127], [9.419, 8.32, 9.744], [9.255, 3.733, 13.712], [6.784, 6.699, 10.227], [5.514, 2.963, 13.57], [10.138, 4.629, 10.336], [3.643, 1.802, 12.058], [1.498, 8.148, 5.136], [10.365, 4.466, 8.723], [9.67, 2.661, 12.573], [6.758, 9.815, 5.505], [2.825, 8.132, 7.346], [6.261, 3.175, 9.527], [8.307, 6.558, 8.016], [2.994, 7.885, 5.738], [4.112, 7.915, 9.811], [2.735, 0.537, 9.922], [5.128, 2.451, 12.118], [8.932, 0.849, 6.555], [8.33, 7.814, 12.08], [9.318, 9.075, 5.237], [3.603, 5.219, 6.816], [0.397, 2.699, 6.808], [4.455, 2.186, 7.203], [5.073, 0.924, 6.366], [5.477, 3.492, 10.926], [0.318, 5.765, 11.195], [5.297, 2.321, 8.602], [10.45, 8.149, 7.345], [1.056, 3.74, 7.916], [5.622, 7.684, 12.183], [9.045, 8.014, 8.174], [8.076, 9.159, 7.596], [2.029, 5.85, 23.805], [9.081, 2.005, 19.968], [9.025, 5.85, 23.801], [9.214, 8.648, 18.735], [9.219, 6.401, 15.284], [3.623, 5.858, 19.459], [9.19, 7.204, 20.132], [7.369, 0.828, 19.79], [9.018, 3.04, 23.861], [2.024, 0.599, 23.811], [0.276, 1.891, 23.439], [0.28, 0.638, 21.855], [8.859, 3.415, 18.391], [9.032, 9.729, 22.341], [9.03, 0.601, 23.812], [0.275, 3.364, 22.052], [3.777, 7.139, 23.437], [0.151, 4.556, 18.221], [5.534, 5.279, 19.982], [5.527, 8.289, 23.864], [7.414, 6.084, 19.72], [5.522, 0.599, 23.797], [2.175, 8.63, 18.541], [7.285, 0.632, 21.855], [2.028, 4.477, 22.334], [8.913, 4.675, 20.169], [2.007, 4.606, 20.129], [1.892, 1.956, 19.717], [5.71, 2.637, 17.248], [5.27, 1.149, 16.118], [9.022, 4.475, 22.335], [7.263, 5.886, 21.855], [0.323, 5.974, 19.688], [3.683, 0.814, 19.678], [6.9, 2.56, 18.923], [5.52, 4.479, 22.338], [2.029, 3.042, 23.862], [3.978, 7.467, 18.324], [2.027, 8.292, 23.863], [0.351, 9.882, 18.307], [2.064, 9.948, 20.239], [5.54, 10.485, 20.139], [7.282, 8.61, 22.052], [7.866, 5.294, 17.892], [5.522, 5.847, 23.816], [9.003, 9.978, 20.245], [3.765, 0.63, 21.85], [2.058, 2.692, 16.272], [5.528, 9.721, 22.334], [5.52, 3.04, 23.862], [2.017, 7.121, 19.932], [3.778, 8.606, 22.044], [8.938, 8.737, 16.588], [3.772, 1.89, 23.431], [1.81, 3.32, 18.205], [3.774, 3.354, 22.036], [7.79, 10.445, 17.977], [7.276, 7.139, 23.439], [0.28, 8.61, 22.042], [0.282, 5.887, 21.85], [7.27, 3.36, 22.042], [0.237, 0.855, 19.676], [0.28, 7.143, 23.433], [2.029, 9.728, 22.336], [3.781, 5.883, 21.853], [7.743, 6.874, 16.547], [6.242, 6.313, 15.529], [3.419, 10.222, 18.087], [7.273, 1.893, 23.433], [9.032, 8.289, 23.864], [4.098, 2.434, 18.495], [6.528, 8.933, 15.996], [0.378, 8.084, 15.714], [5.17, 4.015, 16.001], [5.874, 0.187, 14.341], [2.275, 8.543, 16.51], [3.129, 4.418, 15.455], [4.179, 9.6, 14.711], [7.884, 3.067, 16.495], [9.912, 5.874, 13.186], [8.397, 1.705, 12.304], [0.24, 7.37, 18.071], [8.025, 0.429, 15.269], [10.429, 2.087, 17.87], [2.983, 4.946, 17.691], [6.938, 4.35, 14.629], [9.825, 1.876, 15.618], [4.451, 7.918, 16.061], [0.51, 10.124, 14.742], [2.862, 0.375, 15.997], [7.343, 7.711, 18.46]]}, "structure_after_r2SCAN": {"cell_angstrom": [10.5, 10.5, 29.0], "elements": "Si Si O O O Si O Si Si O O Si O O Si O O O O O O Si O O Si Si Si Si O O O Si O O O O Si O Si O O O O O Si O O O Si O O Si O Si O O Si O O O Si O Si O O O O O Si O Si O O O O Hf O Hf O Hf O O Hf O Hf Hf O O Hf O O O Hf O Hf O Hf O O O Hf O Hf O Hf Hf O Hf O O O O O O O O O O O O Hf O O O O Hf Hf O O Hf O O O Hf Hf Hf O Hf O O Hf O O O Gd O Gd O Gd O O Gd O O O O O Gd Ca Gd O Ca O", "tags": "0110110001000111101101101011110110011101111111001001001110100000110001002121111122221222211212122111112211122121112121212212121212222122211122111111111111111111111", "positions_angstrom": [[5.265, 9.789, 6.191], [7.582, 5.731, 9.23], [0.801, 7.628, 13.574], [4.364, 3.748, 6.596], [8.544, 5.036, 10.312], [2.183, 6.77, 13.397], [2.082, 4.79, 7.247], [4.171, 7.804, 8.205], [0.012, 1.104, 6.918], [4.143, 9.733, 11.646], [4.382, 6.175, 7.924], [0.307, 8.926, 5.927], [2.952, 1.602, 7.401], [0.192, 1.742, 13.245], [8.951, 9.068, 11.105], [6.02, 1.14, 11.785], [7.295, 5.716, 12.742], [5.263, 8.869, 7.569], [10.244, 3.33, 11.18], [9.957, 9.828, 12.108], [6.665, 4.502, 8.717], [4.167, 8.136, 11.405], [1.812, 2.934, 9.124], [0.81, 10.486, 6.03], [0.451, 0.114, 13.142], [8.231, 9.89, 6.164], [7.707, 10.192, 16.366], [6.919, 6.939, 11.792], [1.663, 5.232, 13.567], [1.861, 10.495, 12.402], [0.596, 0.721, 8.416], [7.489, 1.169, 11.079], [3.142, 6.904, 14.714], [3.448, 6.298, 5.555], [4.139, 8.991, 5.265], [7.846, 10.172, 10.664], [3.089, 0.432, 11.502], [7.499, 2.201, 9.844], [2.056, 1.378, 8.734], [2.985, 7.273, 12.072], [9.418, 8.355, 9.732], [9.216, 3.815, 13.69], [6.74, 6.746, 10.171], [5.566, 2.978, 13.538], [10.142, 4.723, 10.312], [3.637, 1.869, 12.056], [1.498, 8.148, 5.136], [10.365, 4.466, 8.723], [9.641, 2.751, 12.546], [6.758, 9.815, 5.505], [2.825, 8.132, 7.346], [6.255, 3.191, 9.513], [8.307, 6.558, 8.016], [2.994, 7.885, 5.738], [4.093, 7.957, 9.794], [2.75, 0.571, 9.924], [5.127, 2.516, 12.08], [8.932, 0.849, 6.555], [8.264, 7.9, 12.026], [9.318, 9.075, 5.237], [3.603, 5.219, 6.816], [0.397, 2.699, 6.808], [4.455, 2.186, 7.203], [5.073, 0.924, 6.366], [5.458, 3.56, 10.89], [0.314, 5.9, 11.111], [5.297, 2.321, 8.602], [10.45, 8.149, 7.345], [1.056, 3.74, 7.916], [5.552, 7.712, 12.148], [9.045, 8.014, 8.174], [8.076, 9.159, 7.596], [1.921, 6.316, 23.707], [8.97, 2.384, 19.89], [8.917, 6.316, 23.704], [9.116, 9.016, 18.65], [9.038, 6.566, 15.224], [3.51, 6.256, 19.408], [9.07, 7.596, 20.042], [7.277, 1.186, 19.703], [8.91, 3.507, 23.763], [1.916, 1.066, 23.713], [0.168, 2.358, 23.341], [0.172, 1.104, 21.758], [8.759, 3.782, 18.345], [8.923, 10.195, 22.244], [8.922, 1.067, 23.715], [0.167, 3.83, 21.955], [3.669, 7.606, 23.339], [0.036, 4.936, 18.156], [5.421, 5.668, 19.924], [5.418, 8.756, 23.766], [7.301, 6.473, 19.632], [5.414, 1.065, 23.7], [2.077, 9.024, 18.511], [7.177, 1.099, 21.757], [1.92, 4.943, 22.236], [8.81, 5.086, 20.084], [1.894, 5.013, 20.042], [1.784, 2.348, 19.646], [5.6, 2.965, 17.24], [5.234, 1.431, 16.181], [8.914, 4.941, 22.238], [7.155, 6.352, 21.757], [0.203, 6.37, 19.612], [3.571, 1.221, 19.607], [6.804, 2.917, 18.873], [5.412, 4.946, 22.24], [1.921, 3.508, 23.764], [3.879, 7.858, 18.307], [1.919, 8.758, 23.765], [0.252, 10.244, 18.249], [1.956, 10.37, 20.164], [5.435, 10.9, 20.05], [7.173, 9.076, 21.954], [7.711, 5.633, 17.82], [5.414, 6.314, 23.718], [8.904, 10.369, 20.153], [3.657, 1.097, 21.752], [1.922, 3.01, 16.248], [5.42, 10.187, 22.236], [5.411, 3.506, 23.764], [1.898, 7.509, 19.864], [3.67, 9.072, 21.947], [8.869, 9.014, 16.496], [3.664, 2.356, 23.333], [1.688, 3.706, 18.165], [3.666, 3.82, 21.939], [7.744, 10.758, 17.894], [7.168, 7.605, 23.341], [0.172, 9.076, 21.944], [0.173, 6.353, 21.752], [7.161, 3.826, 21.945], [0.13, 1.24, 19.597], [0.172, 7.61, 23.335], [1.92, 10.194, 22.238], [3.673, 6.349, 21.756], [7.605, 7.19, 16.463], [6.105, 6.6, 15.466], [3.317, 10.606, 18.043], [7.164, 2.36, 23.335], [8.924, 8.756, 23.767], [3.984, 2.84, 18.443], [6.474, 9.24, 15.91], [0.33, 8.258, 15.67], [5.091, 4.258, 15.894], [5.819, 0.547, 14.322], [2.181, 8.909, 16.501], [3.038, 4.715, 15.422], [4.083, 9.947, 14.661], [7.834, 3.374, 16.472], [9.784, 6.004, 13.1], [8.39, 1.771, 12.252], [0.14, 7.721, 18.014], [7.994, 0.736, 15.198], [10.343, 2.468, 17.842], [2.876, 5.326, 17.619], [6.921, 4.558, 14.653], [9.796, 2.184, 15.598], [4.342, 8.248, 16.019], [0.443, 10.28, 14.707], [2.728, 0.692, 15.947], [7.238, 8.064, 18.365]]}, "run_times": ["melt and quench of 2 cells with the learned potential PET-MAD, 64 runs (163 atoms): 2,271 to 5,568 s each on 4 vCPUs (AMD EPYC, Intel Xeon).", "r²SCAN relaxation in VASP, 127 runs (163 atoms): 936 to 10,244 s each on 16 vCPUs (AMD EPYC, Intel Xeon).", "HSE06 single point in VASP, 4 runs (163 atoms): 1,462 to 2,427 s each on 16 vCPUs (AMD EPYC, Intel Xeon)."]}